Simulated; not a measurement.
{"formula": "PdPtBi6", "space_group": "R-3", "property": "orbital make-up of the electronic states", "method": {"name": "r²SCAN+rVV10, with Löwdin's projections of the states", "program": "our DFT code", "known_error": "In our tests on 61 crystals, our DFT code and VASP agreed within 0.05 eV on a centre and 1 point on a share nine times in ten, but another choice of orbitals often changes a share by 10 to 60% of itself, and typically moves a centre by 0.1 eV, or by 0.3 for an early metal's d and 0.7 for a metal's p."}, "notes": ["Our DFT code projects the states on free atoms' orbitals, made orthogonal by Löwdin's method, and our own script averages over energy, so counts and shares are approximate.", "A shell's centre is the mean energy of the middle 80% of its filled states, over all its element's atoms, and its marks are the means around their 10% and 90% points. Its count includes its share of the bonds, so a formally empty shell has one too.", "Energies are from the Fermi level, and states are counted down to −12 eV, or −17 for Bi 6s and Bi 6p. A shell may have gaps between its marks, so its centre is a mean and needn't be a level. Weight in a distant band can pull a mark far out, and the centre too.", "Densities of states are of both spins, and are converged to about 5%, except beside narrow peaks and in dips. Those at the Fermi level are averaged over about 0.1 eV, so beside a steep edge they take in its tail.", "The rest of the states lies in shells that aren't named, such as most elements' outer s, or in no orbital, as between the atoms. Most metals' empty p shells aren't projected on, so their neighbours' counts and shares take in part of that weight.", "These states are calculated without spin–orbit coupling, which would split Bi 6p and Pt 5d."], "structure": {"cell": {"a": 6.831, "c": 16.29}, "sites": [["Pd", "3a", 0, 0, 0], ["Pt", "3b", 0, 0, 0.5], ["Bi", "18f", 0.0126, 0.2991, 0.2553]], "relaxed_in": "r²SCAN+rVV10", "starting_structure": "a calculated one from the Alexandria database"}, "values": {"filled_shells": {"Pd 4d": {"electrons_per_atom": 9.3, "centre_eV": -3.27, "lower_mark_eV": -4.6, "upper_mark_eV": -2.0}, "Pt 5d": {"electrons_per_atom": 9.0, "centre_eV": -3.51, "lower_mark_eV": -4.8, "upper_mark_eV": -1.9}, "Bi 6s": {"electrons_per_atom": 1.9, "centre_eV": -10.87, "lower_mark_eV": -12.6, "upper_mark_eV": -5.8}, "Bi 6p": {"electrons_per_atom": 3.1, "centre_eV": -2.87, "lower_mark_eV": -6.5, "upper_mark_eV": -0.6}}, "states_at_the_fermi_level_per_eV_per_atom": 0.5, "mean_states_per_eV_per_atom_in_ranges_from_the_fermi_level": {"−1.5 to 0 eV": 0.55, "−0.3 to 0 eV": 0.5, "0 to 0.3 eV": 0.48, "0 to 1.5 eV": 0.46}, "shares_at_the_fermi_level_percent": {"Bi 6p": 81, "Bi 6s": 5, "Pt 5d": 4, "Pd 4d": 4, "the rest": 6}, "states_at_the_fermi_level_per_eV_per_atom_of_its_element": {"Pd 4d": 0.14, "Pt 5d": 0.18, "Bi 6s": 0.034, "Bi 6p": 0.54}}, "ground_state": {"method": "r²SCAN+rVV10", "program": "our DFT code", "energy_above_hull_meV_per_atom": 82, "magnetic_order": "none"}, "notes_on_the_results": {"notes": ["Within 1.5 eV of the Fermi level the density of states, per eV and atom and averaged over about 0.1 eV, is highest (0.67) at −1.10 eV. Within 1.5 eV of the Fermi level it is lowest (0.29) at the upper end of that range."]}, "run_times": {"this_property": ["Our DFT code, r²SCAN+rVV10 single point with density of states (8 atoms, 7×7×7 k-mesh, 12×12×12 k-mesh for the density of states): 41 s on 16 vCPUs (Intel Xeon)."]}}